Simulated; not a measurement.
{"formula": "Sc3CuSi2", "space_group": "Pnma", "property": "magnetic ground state among collinear orders", "method": {"name": "r²SCAN", "program": "dft", "known_error": "On metals with no moment on V to Ni or in an f shell in our tests, it told rightly whether a magnet has a net moment or is an antiferromagnet in 4 of 7, gave moments to 7 of 18 that have no magnetic order, and made weak magnets' moments several times too large. Its competing phases and elements may have used any of our builds. Put on one zero, their energies agreed within 0.13 meV per atom in nine of ten, but about one magnetic run in fifty ended in another state."}, "values": {"magnetic_order": "none", "kind_of_order_is_decided_in_this_method": true, "net_moment_μB_per_formula_unit": 0.0}, "structure": {"cell": {"a": 10.612, "b": 3.968, "c": 10.482}, "sites": [["Sc", "4c", 0.0544, 0.25, 0.1204], ["Sc", "4c", 0.212, 0.25, 0.8037], ["Sc", "4c", 0.3734, 0.25, 0.0655], ["Cu", "4c", 0.1317, 0.25, 0.3638], ["Si", "4c", 0.3085, 0.25, 0.5019], ["Si", "4c", 0.4804, 0.25, 0.814]], "relaxed_in": "r²SCAN", "starting_structure": "a calculated one from the Alexandria database"}, "ground_state": {"method": "r²SCAN", "program": "dft", "energy_above_hull_meV_per_atom": 30}, "notes_on_the_results": {"notes": ["No lower state came from starting with parallel or opposed spins."]}}